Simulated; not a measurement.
{"fragment": "MoI", "formula": "MoI", "covered_by": "Si*, 16 in the cell, or 14.3 a nm²", "face": "Mo(110)", "about": "Part of a network of reactions for the thermal atomic layer deposition of Mo on itself. The slab was cut from the crystal at rev-vdW-DF2's lattice (a = 3.149 Å), and is 6.7 Å thick, with its lowest 50% of atoms held. In rev-vdW-DF2's tests of this slab with Cl, CO and an adatom, a finer k-mesh than the energies' moved an energy of adsorption by up to 0.03 eV (1.5%), a wider cell (where the site was the same) by 0.02 eV (0.8%), and more held layers by 0.02 eV (0.9%), where the percentages are of those energies' mean size. ", "method": "Plane-wave PAW DFT in our DFT code. rev-vdW-DF2 made the structures and vibrations, from starts that learned potentials proposed, and r²SCAN+rVV10, optB88-vdW and RPBE are single points on those structures. optB88-vdW is close kin to rev-vdW-DF2, so their agreement shows little. RPBE has no dispersion, so it binds large fragments too weakly, to the slab and to each other. A star marks what is adsorbed. Energies are electronic, with no zero-point energy unless they say so. PET-MAD ran with D3 dispersion. The slab is Mo64, with its lowest 32 atoms held, in a cell of 1.12 nm² by 25 Å, with a dipole correction. Its k-mesh is 2×2 shifted for structures and 3×3 for energies, which are extrapolated from a Gaussian smearing of 0.2 eV. Each energy had a search for lower electronic states. rev-vdW-DF2's also tested for a magnet, and the other methods have spin only where it found one. In a bond or a structure the slab's atoms are marked (s) and the layer's (l), and z is from the slab's highest atom under the layer alone. Atoms count as bonded within 1.22 times the sum of their covalent radii plus 0.1 Å, and hollows of different stacking aren't told apart. Wavenumbers are with the slab held still, so by the reduced mass the stretch of a bond to one of its atoms is too low, by up to about half where that atom is much the lighter. The layer is held still too, so the stretch of a heavy atom's bond to one of its light atoms can be several times too low. The layer serves as the surface. Its atoms stay near their places in the lowest arrangement found in which all touch the slab, and none of the slab's moves by over about 1.8 Å. Each energy is taken against that layer alone. Whatever the equation names is added to the whole layer. Whether such a layer would form, or last at a process's temperature, isn't tested here.", "the_layer_alone_in_rev-vdW-DF2": {"copies_by_their_bonds": {"Si to 3 Mo": 9, "Si to 4 Mo": 5, "Si to 2 Mo": 2}, "contacts_of_bonding_length_between_copies": {"Si–Si": 26}}, "known_errors": ["Against 9 binding energies of H, O and small molecules on Ru, Rh and Ir, derived from measurements, the mean absolute error was 0.33 eV (29% of the mean size) in rev-vdW-DF2, 0.49 (43%) in r²SCAN+rVV10, 0.33 (29%) in optB88-vdW and 0.29 (25%) in RPBE. In rev-vdW-DF2, all of them were too strong. RPBE's error is mostly that of NH₃ and two alkanes, which it binds too weakly or not at all. In rev-vdW-DF2, 7 differences between them of over 0.2 eV (0.61 on average) were 25% off, and 100% had the right sign. So rev-vdW-DF2 missed our pass mark (0.2 eV and 25%, with differences under 50% off and 85% right in sign). Trends between faces are barely tested. No measured case had a halogen, a precursor or a large ligand, or was on Mo or a compound.", "In all 26 whole reactions that were checked against tabulated enthalpies (of metal halides, carbonyls and RuO₄), all four methods put the way from the gaseous precursor to the film too far uphill, by a mean 1.6 to 1.9 eV a molecule (47% to 57% of the mean size). Their spread doesn't show this error, and how it's shared among the steps is unknown.", "That check is of clean faces. Among spectators only two values were checked, water's binding among O on Ru and CO's barrier to burning among O on Rh (with 0.44 of a layer, against the measured 0.5), and the mean absolute error was 0.18 eV (20% of the mean size) in rev-vdW-DF2, 0.33 (37%) in r²SCAN+rVV10, 0.18 (21%) in optB88-vdW and 0.27 (30%) in RPBE. These are too few for a pass.", "A lower arrangement may exist. A fragment that is no step's reactant has seldom had such a start.", "Of 161 random states and tops on covered faces, a search twice as long from another seed found one lower by over 0.1 eV for 29 (18%), by 1.12 eV at most, and only a higher one for 25. It found one for 1 of the 2 that had none.", "In 14 random cases with no spin in the narrower cells, VASP's r²SCAN+rVV10 gave the saddles' heights over their two ends within 0.008 eV of this program's on average (1.0% of their mean size), and 0.04 eV at worst."], "search": "The learned potential PET-MAD relaxed 40 starts, and then 16 changes to the lowest. Another learned potential relaxed the lowest again, with more starts. DFT relaxed 4 of the proposed structures.", "reaction": "Mo(solid) + HI(g) → MoI* + 0.5 H2(g)", "its_energy_eV": {"covered": {"rev-vdW-DF2": -1.43, "r²SCAN+rVV10": -1.54, "optB88-vdW": -1.42, "RPBE": -1.06, "range": "0.48 eV, 35% of their mean size (0.12 eV without RPBE)", "signs": "agree"}, "clean": {"rev-vdW-DF2": -1.43, "r²SCAN+rVV10": -1.56, "optB88-vdW": -1.51, "RPBE": -0.97}}, "rise_from_the_clean_face_eV": {"rev-vdW-DF2": 0.0, "r²SCAN+rVV10": 0.02, "optB88-vdW": 0.08, "RPBE": -0.09, "range": "0.17 eV, of values near zero (0.08 eV without RPBE)", "signs": "differ, but only by RPBE's"}, "in_rev-vdW-DF2": {"bonded": "Mo to 4 Mo and 5 Si", "bonded_on_the_clean_face": "Mo to 4 Mo; I to 3 Mo", "bonds_to_the_slab_Å": {"Mo1–Si(l)": [2.46, 2.48, 2.57, 2.57, 2.73], "Mo1–Mo(s)": [2.73, 3.02, 3.14, 3.39]}, "own_bonds_Å": {"Mo1–I2": 2.71}, "bader_charge_e": -0.03, "bader_charges_e": {"Mo1": 0.34, "I2": -0.36}, "work_function_eV": {"the_layer_alone": 4.97, "with_it": 5.3}, "wavenumbers_cm-1": "27 37 88 168 194 208", "structure_Å": "Mo1 0.00 0.00 2.25; I2 0.17 -0.15 4.95; Mo(s) -0.90 -0.93 -0.16; Mo(s) -1.80 1.67 -0.09; Mo(s) 1.85 -0.93 -0.12; Mo(s) 0.91 1.59 -0.15; Si(l) -2.41 0.41 2.04; Si(l) 1.12 -2.29 1.90; Si(l) -0.25 2.55 2.01; Si(l) -1.67 -2.15 1.95; Si(l) 2.12 1.30 2.20"}, "doubts": ["Some of these results are doubtful; see the notes after them."], "notes_on_the_results": {"doubts": ["MoI* moves an atom of the slab or the layer by 1.06 Å, so it doesn't simply lie on the face as that was cut.", "In rev-vdW-DF2 1 of 4 starts of MoI* didn't stay as they were. The lowest of those moved an atom of the surface by 1.7 Å, 0.04 eV above the given state.", "In rev-vdW-DF2 1 of 3 starts of MoI* on the clean face didn't stay as they were. The lowest of those became Mo* + I*, 0.14 eV below the given state, which may be short-lived."]}, "run_times": ["a search for a fragment's layers with the learned potential PET-MAD (89 atoms): 1,412 s on 16 vCPUs (AMD EPYC).", "anneals by molecular dynamics, and relaxations with a learned potential, and not DFT (80 atoms): 109 s on one shared H100.", "relaxations with a learned potential, and not DFT, 2 runs (80 to 82 atoms): 2 to 6 s each on one shared H100.", "rev-vdW-DF2 relaxation of a slab in our DFT code, 9 runs (80 to 82 atoms): 53 to 818 s each on 16 vCPUs (AMD EPYC, Intel Xeon).", "rev-vdW-DF2 single point on a slab in our DFT code, with a search for lower electronic states, 5 runs (80 to 82 atoms): 26 to 971 s each on 16 vCPUs (AMD EPYC, Intel Xeon).", "a search for a fragment's poses with the learned potential PET-MAD (82 atoms): 177 s on 16 vCPUs (AMD EPYC).", "r²SCAN+rVV10 single point on a slab in our DFT code, with a search for lower electronic states, 2 runs (80 to 82 atoms): 219 to 474 s each on 16 vCPUs (AMD EPYC, Intel Xeon).", "optB88-vdW single point on a slab in our DFT code, with a search for lower electronic states, 2 runs (80 to 82 atoms): 47 to 63 s each on 16 vCPUs (AMD EPYC).", "RPBE single point on a slab in our DFT code, with a search for lower electronic states, 2 runs (80 to 82 atoms): 78 to 84 s each on 16 vCPUs (AMD EPYC).", "rev-vdW-DF2 force constants of an adsorbate by finite differences in our DFT code (82 atoms): 627 s on 16 vCPUs (Intel Xeon)."]}